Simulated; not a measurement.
{"formula": "Mg2Pt5CuB2", "space_group": "P4/mbm", "property": "orbital make-up of the electronic states", "method": {"name": "r²SCAN, with Löwdin's projections of the states", "program": "our DFT code", "known_error": "In our tests on 61 crystals, our DFT code and VASP agreed within 0.05 eV on a centre and 1 point on a share nine times in ten, but another choice of orbitals often changes a share by 10 to 60% of itself, and typically moves a centre by 0.1 eV, or by 0.3 for an early metal's d and 0.7 for a metal's p."}, "notes": ["Our DFT code projects the states on free atoms' orbitals, made orthogonal by Löwdin's method, and our own script averages over energy, so counts and shares are approximate.", "A shell's centre is the mean energy of the middle 80% of its filled states, over all its element's atoms, and its marks are the means around their 10% and 90% points. Its count includes its share of the bonds, so a formally empty shell has one too.", "Energies are from the Fermi level, and states are counted down to −12 eV, or −17 for B 2p. A shell may have gaps between its marks, so its centre is a mean and needn't be a level. Weight in a distant band can pull a mark far out, and the centre too.", "Densities of states are of both spins, and are converged to about 5%, except beside narrow peaks and in dips. Those at the Fermi level are averaged over about 0.1 eV, so beside a steep edge they take in its tail.", "The rest of the states lies in shells that aren't named, such as most elements' outer s, or in no orbital, as between the atoms. Most metals' empty p shells aren't projected on, so their neighbours' counts and shares take in part of that weight.", "These states are calculated without spin–orbit coupling, which would split Pt 5d."], "values": {"filled_shells": {"Pt 5d": {"electrons_per_atom": 9.0, "centre_eV": -4.28, "lower_mark_eV": -6.9, "upper_mark_eV": -1.9}, "Cu 3d": {"electrons_per_atom": 9.7, "centre_eV": -2.81, "lower_mark_eV": -4.7, "upper_mark_eV": -1.7}, "B 2p": {"electrons_per_atom": 2.7, "centre_eV": -5.52, "lower_mark_eV": -8.1, "upper_mark_eV": -1.3}}, "states_at_the_fermi_level_per_eV_per_atom": 0.17, "mean_states_per_eV_per_atom_in_ranges_from_the_fermi_level": {"−1.5 to 0 eV": 0.31, "−0.3 to 0 eV": 0.18, "0 to 0.3 eV": 0.19, "0 to 1.5 eV": 0.3}, "shares_at_the_fermi_level_percent": {"Pt 5d": 42, "B 2p": 18, "Cu 3d": 3, "the rest": 38}, "states_at_the_fermi_level_per_eV_per_atom_of_its_element": {"Pt 5d": 0.14, "Cu 3d": 0.047, "B 2p": 0.15}}, "structure": {"cell": {"a": 9.127, "c": 3.194}, "sites": [["Mg", "4g", 0.1747, 0.6747, 0], ["Pt", "2c", 0, 0.5, 0.5], ["Pt", "8j", 0.0732, 0.212, 0.5], ["Cu", "2a", 0, 0, 0], ["B", "4g", 0.3708, 0.8708, 0]], "relaxed_in": "r²SCAN", "starting_structure": "a calculated one from the Alexandria database"}, "ground_state": {"method": "r²SCAN", "program": "our DFT code", "energy_above_hull_meV_per_atom": 22, "magnetic_order": "none"}, "notes_on_the_results": {"notes": ["Within 1.5 eV of the Fermi level the density of states, per eV and atom and averaged over about 0.1 eV, is highest (0.76) at the lower end of that range. Within 1.5 eV of the Fermi level it is lowest (0.17) at the Fermi level."]}, "run_times": {"this_property": ["Our DFT code, r²SCAN single point with density of states (20 atoms, 176 k-points, 1,344-point k-mesh for the density of states): 1.9 min on 16 vCPUs (Intel Xeon)."]}}